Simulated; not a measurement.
{"formula": "C15H14ClN", "space_group": "Cc", "property": "refractive index and optical absorption", "method": {"name": "r²SCAN+rVV10 by independent particles, moved to HSE06's gap, without excitons, local fields, phonons or spin–orbit coupling", "program": "dft", "known_error": "In our tests on three crystals of molecules or rare-gas atoms the refractive index was 6 to 9% too high, partly because their relaxed cells are denser than the measured ones."}, "notes": ["Local fields, which are strong in a molecule or a molecular ion, would lower the index most along its bonds, and can halve the birefringence.", "The onsets rest on HSE06's gap, which is too narrow in such crystals, and leave out excitons, which lower a real edge and so take back much of that error, or reverse it. In our two tests, that gap lay 0.3 and 0.4 eV above the measured edge of absorption.", "Coordinates of k are in the reciprocal axes of the conventional cell.", "The remaining notes are on the crystal's structure and ground state.", "In a crystal of molecules, the gap in r²SCAN+rVV10 was typically 35 to 45% narrower than by G₀W₀ in our tests."], "structure": {"cell": {"a": 7.14, "b": 15.029, "c": 11.407, "beta": 96.92}, "sites": [["C", "4a", 0, 0.0055, 0], ["C", "4a", 0.0014, 0.0866, 0.5132], ["C", "4a", 0.0379, 0.4532, 0.9154], ["C", "4a", 0.0474, 0.3651, 0.8799], ["C", "4a", 0.0707, 0.1464, 0.4228], ["C", "4a", 0.3618, 0.4749, 0.6792], ["C", "4a", 0.3656, 0.4337, 0.1961], ["C", "4a", 0.3835, 0.0089, 0.2201], ["C", "4a", 0.3941, 0.0968, 0.186], ["C", "4a", 0.4264, 0.3383, 0.5637], ["C", "4a", 0.43, 0.4372, 0.5811], ["C", "4a", 0.4358, 0.3771, 0.1146], ["C", "4a", 0.4567, 0.0152, 0.8343], ["C", "4a", 0.4765, 0.1609, 0.2652], ["C", "4a", 0.4887, 0.2541, 0.2325], ["H", "4a", 0.0519, 0.2015, 0.803], ["H", "4a", 0.0536, 0.0333, 0.9226], ["H", "4a", 0.0601, 0.1925, 0.1001], ["H", "4a", 0.0946, 0.4736, 1.0035], ["H", "4a", 0.112, 0.316, 0.942], ["H", "4a", 0.1269, 0.108, 0.3539], ["H", "4a", 0.1796, 0.1919, 0.4622], ["H", "4a", 0.3029, 0.4326, 0.7424], ["H", "4a", 0.3066, 0.4051, 0.2709], ["H", "4a", 0.3193, 0.0408, 0.6592], ["H", "4a", 0.3145, 0.3078, 0.6075], ["H", "4a", 0.3399, 0.1167, 0.0973], ["H", "4a", 0.4019, 0.3211, 0.4701], ["H", "4a", 0.4553, 0.3121, 0.8812], ["N", "4a", 0.4326, 0.2846, 0.1294], ["Cl", "4a", 0.4507, 0.1264, 0.8753]], "relaxed_in": "r²SCAN+rVV10", "starting_structure": "a measured one from the Crystallography Open Database"}, "values": {"refractive_index_at_long_wavelengths": 1.84, "electronic_permittivity": 3.38, "refractive_index_at_589_nm": 1.93, "refractive_index_at_589_nm_by_polarisation": {"at 3° from a": 1.6, "nearly perpendicular to the ab plane": 1.9, "along b": 2.24}, "birefringence_at_long_wavelengths": 0.499, "birefringence_at_589_nm": 0.637, "abbe_number": 11, "onset_of_direct_absorption_at_1_per_μm_eV": 3.42, "onset_above_band_gap_eV": 0.03, "onset_of_direct_absorption_at_10_per_μm_eV": 3.46, "direct_absorption_at_589_nm_per_μm": 0, "efficiency_of_an_ideal_solar_cell_0.5_μm_thick_by_direct_absorption_percent": 1.4}, "ground_state": {"method": "r²SCAN+rVV10", "program": "dft", "energy_above_hull_meV_per_atom": 204, "magnetic_order": "none"}, "notes_on_the_results": {"notes": ["Every transition is moved up by 0.75 eV, which makes the least direct gap 3.42 eV, as in HSE06. The band gap in HSE06 is 3.40 eV, and without phonons nothing is absorbed between the two.", "The transition across r²SCAN+rVV10's least direct gap, at the zone-boundary point k = (0, 1, 0), is weak: its Kane energy 2|p|²/m is 0.84 eV, as a mean over polarisations. The first transition at that point whose mean Kane energy is 1 eV or more lies 0.12 eV higher. But absorption is strong just above that gap, so the transition across the least direct gap doesn't describe the edge.", "Some polarisation reaches 1 per μm at 3.42 eV, and at 3.55 eV all of them do, a spread of 0.13 eV. The first polarisation lies along b and the last along a, 90° apart.", "Up to 10 eV, the mean ε₂, smoothed by 0.1 eV, has 6 peaks, of which the lowest in energy and the most prominent are 5.7 at 3.6 eV, 3.4 at 4.5 eV, 2.4 at 5.3 eV and 4.7 at 6.2 eV."]}, "run_times": {"this_property": ["HSE06 single point with band energies (62 atoms, 24 k-points, bands at 3 k-points): 67 s on 32 vCPUs (Intel Xeon).", "r²SCAN+rVV10 single point with independent-particle optics (62 atoms, 30 k-points, 234 bands, k·p interpolation between the k-points): 47 s on 16 vCPUs (Intel Xeon).", "r²SCAN+rVV10 single point with independent-particle optics (62 atoms, 30 k-points, 1 k-point for the optics, 87 empty bands): 42 s on 16 vCPUs (Intel Xeon).", "Together these used 59 vCPU-minutes."]}}